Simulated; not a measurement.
{"step": "In–H + H₂O → In–OH + H₂", "site": "a dangling bond on In, backed by two P and one O", "place": "0.4 Å into the InP from interface 2, the lower cation-terminated (001) face of InP under Al₂O₃", "stack": "Al₂O₃ on In-terminated InP(001)", "series": ["a molecule that takes the H off one passivated site (at H122, a dangling bond on In, backed by two P and one O) in a stack of Al₂O₃ on In-terminated InP(001), by the molecule"], "model": "The clean cell has 262 atoms and is 11.8 × 11.8 Å in the plane. It repeats 19 Å of InP and 13 Å of amorphous Al₂O₃, with no vacuum. The cell is a periodic stack of 19 Å of InP(001), at its own r²SCAN lattice in the plane, and 13 Å of amorphous Al₂O₃, of about 3.2 g/cm³. The channel's two faces have 34 In–O and 2 In–H bonds. The film has just enough oxygen to close every shell. The learned potentials NEP89 and PET-MAD melted the film and cooled it over about 140 ps, with restraints that kept the faces' chosen bonds, the layers and a small dipole, and kept it from crystallising. It was chosen from several such quenches for a clean gap and a weak field in the channel, in r²SCAN, as Al₂O₃ on cation-terminated In₀.₅Ga₀.₅As(001), whose elements were then changed. r²SCAN made and undid 12 defects in it, to let it settle, and relaxed its atoms and its period. A real interface has many local structures, and this is only one model. The disorder of so small a cell leaves a built-in field of about 0.5 V/nm in the film, in HSE06, which shifts its levels with depth.", "method": "Plane-wave PAW DFT in our DFT code, with waves that fade out about a cutoff of 510 eV and end at 561, the one k-point (¼, ¼, ¼) and 0.01 eV of Gaussian smearing. A model of springs sketched routes for this step, with its possible partners and the sides from which they meet. A learned potential followed those, and proposed 2 routes. The meta-GGA r²SCAN took a single point at each one's top, and relaxed the ends of each, with all atoms free in a fixed lattice. It ran a climbing-image nudged elastic band of five inner images on 1 of them. The screened hybrid HSE06 then relaxed that route's ends and band again. The values in the double range-separated hybrid HISS are single points on HSE06's structures. The values in r²SCAN+rVV10 and the GGA RPBE are single points on r²SCAN's structures. The periodic images of each stage's fitted dipole are removed by this study's own model of layered dielectrics. Every functional's start, top and end were solved with a search for lower electronic states. This is one step at one site of one model, and another mechanism can be lower. The energies have no vibrations, tunnelling or temperature.", "known_errors": "Against 10 measured activation energies of H₂'s reaction with dangling bonds and of the H's loss, with zero-point terms, HSE06 was 0.35 eV off on average (16% of their size). That missed our marks, but beat predicting no change between like cases. The others' mean misses were: HISS 0.36 eV (17%), r²SCAN 0.39 eV (18%). At the Si and Ge of a channel, its barriers counted from H₂ in the gas were on average 0.33 eV too low (21%), and its energies to free an H atom 0.48 eV too high (18%). Some of the measured barriers count from H₂ dissolved in the oxide, which could move that first error by 0.1 eV (6%) either way. Those are all in Si, SiGe, SiC or SiO₂, and no other material's, passivant's or step's energy was checked. In 162 cases drawn at random, a wider search from another seed found a top over 0.1 eV lower in r²SCAN for 11, by up to 1.05 eV (65% of its barrier). In 124 cases, VASP's r²SCAN barrier on the same structures differed by 0.01 eV on average (0.9%).", "notes": ["In HSE06 and r²SCAN the program warned that an end may lie above its minimum, which would make the barrier from it too low.", "In r²SCAN the path dips at least 0.07 eV under its start on that side of the top, so the barrier from that dip is higher.", "The two paths differ in whether In3–O118 changes, so some of the functionals' spread may come from that."], "conventions": "The reaction energy is the end's less the start's. Each is this route's own local minimum, with the reactants or the products side by side, and their lowest form can lie well under it. Atoms keep their numbers in the clean stack, but for added ones and the site's own H, which follow those, and z runs across the layers. Each near atom is given in one periodic image, so a bond may cross the cell's edge. An IAO charge is an atom's charge in our DFT code's intrinsic atomic orbitals.", "bonds_in_HSE06": {"broken": ["In2–H263", "In3–O118", "O264–H266"], "formed": ["In2–O264", "H263–H266"]}, "barrier_eV": {"HSE06": 0.87, "HISS": 0.95, "r²SCAN": 0.79, "r²SCAN+rVV10": 0.81, "RPBE": 0.72}, "reverse_barrier_eV": {"HSE06": 1.18, "HISS": 1.25, "r²SCAN": 1.23, "r²SCAN+rVV10": 1.23, "RPBE": 1.3}, "reaction_energy_eV": {"HSE06": -0.31, "HISS": -0.3, "r²SCAN": -0.44, "r²SCAN+rVV10": -0.43, "RPBE": -0.58}, "eV over the neutral passivated site alone and H₂O in the gas": {"start": {"HSE06": -0.29, "HISS": -0.37, "r²SCAN": -0.55, "r²SCAN+rVV10": -0.78, "RPBE": 0.22}, "top": {"HSE06": 0.58, "HISS": 0.58, "r²SCAN": 0.24, "r²SCAN+rVV10": 0.02, "RPBE": 0.93}, "end": {"HSE06": -0.6, "HISS": -0.67, "r²SCAN": -0.99, "r²SCAN+rVV10": -1.21, "RPBE": -0.37}}, "agreement_of_the_functionals": {"spread_of_the_barrier": "0.23 eV, or 26% of HSE06's barrier", "all_give_the_reaction_energy_one_sign": true}, "paths": {"HSE06": {"distance_along_it_angstrom": [0.0, 1.19, 2.71, 4.93, 7.0, 7.47, 8.88], "uncorrected_energy_eV": [0.0, -0.05, 0.87, 0.18, -0.26, -0.26, -0.31], "lengths_angstrom": {"In2–H263": [1.72, 1.72, 1.97, 2.49, 2.73, 2.78, 3.42], "In2–O264": [3.44, 2.86, 2.74, 2.22, 2.18, 2.18, 2.18], "In3–O118": [2.4, 2.33, 2.49, 2.6, 2.81, 2.81, 2.84], "H263–H266": [2.27, 2.4, 0.9, 0.76, 0.75, 0.75, 0.75], "O264–H266": [1.0, 1.0, 1.37, 2.86, 3.62, 3.86, 4.56]}}, "r²SCAN": {"distance_along_it_angstrom": [0.0, 1.22, 2.79, 4.9, 6.87, 7.98, 9.68], "uncorrected_energy_eV": [0.0, -0.07, 0.79, 0.04, -0.38, -0.39, -0.43], "lengths_angstrom": {"In2–H263": [1.73, 1.73, 1.97, 2.43, 2.71, 2.8, 3.42], "In2–O264": [3.45, 2.82, 2.73, 2.23, 2.19, 2.19, 2.2], "H263–H266": [2.3, 2.49, 0.91, 0.76, 0.75, 0.75, 0.74], "O264–H266": [1.01, 1.01, 1.36, 2.76, 3.62, 3.89, 4.57]}}}, "hydrogen's_vibrations_in_r²SCAN": {"moving_atoms_with_all_others_held": ["H263", "H266"], "harmonic_modes_per_cm": {"start": [479, 710, 962, 1358, 1800, 2745], "top": ["689i", 546, 989, 1288, 1453, 2096], "end": [222, 257, 309, 404, 448, 4353]}, "zero_point_energy_to_add_eV": {"barrier": {"H": -0.104, "D": -0.074}, "reverse_barrier": {"H": 0.023, "D": 0.017}, "reaction_energy": {"H": -0.128, "D": -0.09}}}, "rates": {"about": "Estimates as (kT/h) exp(−barrier/kT), with any zero-point term above, and with no entropy or tunnelling. They are for atoms that already lie as at that end, so the supply of a reactant isn't in them. A barrier under 0.15 eV has none, nor has a path with no top between its ends, or an end that is held or that lies over a dip. The isotope ratio is from the harmonic partition functions of the modes above. An error of 0.1 eV is a factor of 18 at 125 °C, and of 6 at 400 °C.", "forward at 125 °C": {"log10_per_second": {"HSE06": 3.2, "HISS": 2.2, "r²SCAN": 4.2, "r²SCAN+rVV10": 4.0, "RPBE": 5.1}, "spread_in_decades": 2.9, "rate_over_that_with_D_for_every_moving_H": 2.7}, "forward at 400 °C": {"log10_per_second": {"HSE06": 7.4, "HISS": 6.8, "r²SCAN": 8.0, "r²SCAN+rVV10": 7.9, "RPBE": 8.5}, "spread_in_decades": 1.7, "rate_over_that_with_D_for_every_moving_H": 1.9}, "reverse at 125 °C": {"log10_per_second": {"HSE06": -2.3, "HISS": -3.2, "r²SCAN": -2.9, "r²SCAN+rVV10": -2.9, "RPBE": -3.8}, "spread_in_decades": 1.5, "rate_over_that_with_D_for_every_moving_H": 1.8}, "reverse at 400 °C": {"log10_per_second": {"HSE06": 4.1, "HISS": 3.6, "r²SCAN": 3.8, "r²SCAN+rVV10": 3.8, "RPBE": 3.2}, "spread_in_decades": 0.9, "rate_over_that_with_D_for_every_moving_H": 1.9}}, "electrons_in_HSE06": {"gap of InP, eV": 1.32, "start": {"iao_charges": {"H263": -0.18, "O264": -0.68, "H265": 0.38, "H266": 0.39, "In2": 0.6}}, "top": {"iao_charges": {"H263": -0.12, "O264": -0.77, "H265": 0.35, "H266": 0.21, "In2": 0.77}}, "end": {"iao_charges": {"H263": 0.04, "O264": -0.79, "H265": 0.37, "H266": -0.02, "In2": 0.86}}}, "ends_in_HSE06": {"start": [{"atom": "H263", "bonds_angstrom": {"In2": 1.723}}, {"atom": "O264", "bonds_angstrom": {"H265": 0.963, "H266": 1.003, "In5": 2.229}, "bond_angles_degrees": [106.1, 111.8, 128.3]}, {"atom": "H265", "bonds_angstrom": {"O264": 0.963}}, {"atom": "H266", "bonds_angstrom": {"O264": 1.003}}, {"atom": "In2", "bonds_angstrom": {"H263": 1.723, "O118": 2.123, "P9": 2.55, "P10": 2.687}, "bond_angles_degrees": [89.8, 95.5, 104.5, 108.2, 130.6, 133.6]}], "end": [{"atom": "H263", "bonds_angstrom": {"H266": 0.746}}, {"atom": "O264", "bonds_angstrom": {"H265": 0.976, "In2": 2.179, "In5": 2.235}, "bond_angles_degrees": [98.6, 114.1, 146.8]}, {"atom": "H265", "bonds_angstrom": {"O264": 0.976}}, {"atom": "H266", "bonds_angstrom": {"H263": 0.746}}, {"atom": "In2", "bonds_angstrom": {"O118": 2.112, "O264": 2.179, "P9": 2.518, "P10": 2.609}, "bond_angles_degrees": [87.6, 94.4, 101.7, 115.2, 115.7, 142.5]}]}, "near_atoms_in_HSE06_angstrom": {"start": {"H266": [1.01, -0.86, -0.71], "H263": [-0.55, 0.74, -0.32], "O264": [1.41, -0.69, 0.2], "H265": [0.93, 0.06, 0.56], "In2": [-1.55, 0.82, 1.08], "O262": [0.35, -1.15, -2.12], "Al258": [-1.53, -1.31, -1.94], "O121": [-2.79, -1.02, -0.69], "O249": [-1.5, 0.51, -2.57], "Al142": [0.26, 0.4, -2.97], "O153": [1.61, 1.38, -2.21], "P10": [0.43, 2.02, 2.43], "In5": [1.97, -2.59, 1.22], "O236": [-0.88, -3.1, -1.54], "O118": [-3.4, 1.58, 0.37], "O125": [1.9, -3.11, -0.84], "Al190": [0.84, -2.94, -2.32], "P9": [-2.59, -0.96, 2.59], "In7": [2.3, 3.04, 0.81], "O117": [3.61, 1.62, -0.21], "Al135": [3.35, 1.03, -1.92], "Al197": [-4.01, 0.28, -0.66], "O127": [1.57, 3.86, -0.91], "P13": [3.37, -0.98, 2.64], "In21": [1.83, 0.55, 4.01], "O165": [4.01, -0.55, -2.1], "O254": [-0.4, 4.29, -2.31], "O183": [-2.63, 3.18, -2.74], "Al187": [0.62, 5.32, -1.3], "O124": [-0.37, -5.67, -0.16], "In3": [-4.53, 3.61, 0.97], "P11": [-2.76, 4.7, 2.62]}, "top, those over 0.1 Å from the start": {"H266": [0.0, 0.0, 0.0], "H263": [-0.48, 0.66, -0.38], "O264": [0.59, -0.87, 0.88], "H265": [1.08, -0.22, 1.39], "In2": [-1.56, 0.79, 1.25], "In5": [1.83, -2.6, 1.16], "O118": [-3.3, 1.56, 0.36], "P9": [-2.65, -1.02, 2.64]}, "end, those over 0.1 Å from the start": {"H266": [-1.38, 3.38, 0.38], "H263": [-1.3, 3.47, -0.36], "O264": [0.27, -0.87, 0.55], "H265": [0.45, -0.86, -0.41], "In2": [-1.39, 0.41, 1.16], "O121": [-2.67, -1.1, -0.66], "O249": [-1.45, 0.55, -2.47], "P10": [0.37, 1.95, 2.33], "In5": [1.73, -2.46, 1.14], "O118": [-3.11, 1.38, 0.43], "O125": [1.91, -2.99, -0.87], "P9": [-2.66, -1.12, 2.7], "Al197": [-3.87, 0.24, -0.64], "P13": [3.31, -0.96, 2.51], "In3": [-4.55, 3.75, 1.03]}}, "other_routes_in_r²SCAN": ["Its start relaxed to quite another structure."], "run_times": ["r²SCAN relaxation in our DFT code (262 atoms): 101 s on 16 vCPUs (AMD EPYC).", "r²SCAN single point with a search for lower states in our DFT code, 4 runs (262 to 265 atoms): 168 to 1,019 s each on 16 vCPUs (AMD EPYC, Intel Xeon).", "sketches of the reaction's routes from a model of springs: 5 s on 2 vCPUs (AMD EPYC).", "searches for saddles and their ends with a learned potential, and not DFT (265 atoms): 120 s on one shared H100.", "r²SCAN single point in our DFT code, 2 runs (265 atoms): 69 to 130 s each on 16 vCPUs (AMD EPYC, Intel Xeon).", "r²SCAN relaxation of a reaction's end in our DFT code, 4 runs (265 atoms): 136 to 632 s each on 16 vCPUs (AMD EPYC, Intel Xeon).", "r²SCAN elastic band in our DFT code (265 atoms): 716 s on 32 vCPUs (AMD EPYC).", "HSE06 relaxation in our DFT code (262 atoms): 233 s on 32 vCPUs (AMD EPYC).", "HSE06 single point with a search for lower states in our DFT code (262 atoms): 54 s on one H200.", "HSE06 relaxation of a reaction's end in our DFT code, 2 runs (265 atoms): 338 to 592 s each on 32 vCPUs (AMD EPYC, AMD EPYC 9755).", "HSE06 elastic band in our DFT code (265 atoms): 4,047 s on 32 vCPUs (Intel Xeon).", "HSE06 single point with a search for lower states in our DFT code, 3 runs (265 atoms): 937 to 2,183 s each on 32 vCPUs (AMD EPYC, Intel Xeon).", "HISS single point with a search for lower states in our DFT code, 3 runs (265 atoms): 878 to 1,545 s each on 32 vCPUs (AMD EPYC, Intel Xeon).", "HISS single point with a search for lower states in our DFT code (262 atoms): 61 s on one H200.", "RPBE single point with a search for lower states in our DFT code, 4 runs (262 to 265 atoms): 107 to 211 s each on 16 vCPUs (AMD EPYC).", "r²SCAN+rVV10 single point with a search for lower states in our DFT code, 4 runs (262 to 265 atoms): 220 to 317 s each on 16 vCPUs (AMD EPYC, Intel Xeon).", "r²SCAN displacements of hydrogen in our DFT code, 3 runs (265 atoms): 368 to 664 s each on 16 vCPUs (AMD EPYC, Intel Xeon, Intel Xeon 6975P-C)."]}